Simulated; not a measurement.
{"formula": "CaAlF5", "space_group": "C2/c", "property": "point defect", "of": {"defect": "Si on Al's site"}, "method": {"name": "HSE06 supercell at one k-point, with the atoms held where r²SCAN left them after a search in PBEsol, and corrected for its size", "program": "VASP 6.6.1, with our DFT code for the band gap and the permittivities, and pydefect 0.10.1 for the correction", "known_error": "Twenty donors' levels were 0.13 eV from measured ones on average, but the eight deeper than 0.1 eV were 0.3 off and the worst 1.2."}, "notes": ["Charges from +1 to −1 were calculated, in a supercell of 70 atoms whose images lie 9.7 Å apart. There, at one mean-value k-point, away from Γ, VASP relaxed twelve defect structures with PBEsol, and then, with r²SCAN, the best at each charge that the defect held. A relaxation stops, often at its first step in the second functional, once it is predicted to gain under 4 meV more in the first or 8 meV in the second, and that gain is counted. One that runs out of steps may have up to 50 meV left. The size correction (after Kumagai and Oba) uses a static permittivity of 4.4 to 6.6 by axis.", "Only the nearest neighbours are listed, so longer bonds may be left out.", "The remaining notes are on the crystal's structure and ground state.", "The gap of a halide in r²SCAN is typically 25 to 35% too narrow, by our tests."], "caution": "Some of these results are doubtful; see the notes after them.", "structure": {"cell": {"a": 8.722, "b": 6.311, "c": 7.324, "beta": 114.95}, "sites": [["Ca", "4e", 0, 0.4553, 0.25], ["Al", "4a", 0, 0, 0], ["F", "4e", 0, 0.0598, 0.25], ["F", "8f", 0.0123, 0.2836, 0.9725], ["F", "8f", 0.2219, 0.0188, 0.6139]], "relaxed_in": "r²SCAN", "starting_structure": "a measured one from the Crystallography Open Database"}, "values": {"host_band_gap_eV": 9.63, "stable_charges": [1, -1], "transition_levels": [{"charges": "+1/-1", "above_valence_band_eV": 7.94, "below_conduction_band_eV": 1.69}]}, "ground_state": {"method": "r²SCAN", "program": "our DFT code", "energy_above_hull_meV_per_atom": 5, "magnetic_order": "none"}, "notes_on_the_results": {"notes": ["VASP then ran HSE06 on three of the defect's structures and on the perfect cell, with the atoms held. Those are the states that were stable in r²SCAN or might become so, and the hybrid hasn't tested any other charge. The valence-band top is the perfect cell's highest level, moved by r²SCAN's step from its k-point to the true top, and the gap of 9.6 eV is HSE06's by our DFT code.", "As the Fermi level rises through the gap, the defect's charge goes from +1 to −1. (+1/−1) lies 7.94 eV above the valence-band top and 1.69 eV below the conduction-band bottom. It takes more than one electron at once (negative U), and there the charge 0 lies 0.59 eV higher.", "Counting from the valence-band top, the study from r²SCAN's energies, in the same gap, has (+1/−1) at 7.83 eV.", "At a charge of +1, it has 6 F at 1.66 to 1.75 Å, where Al had 6 F at 1.76 to 1.87 Å. At a charge of −1, it has 4 F at 1.73 to 2.01 Å, where Al had 6 F at 1.76 to 1.87 Å (of which 2 F are now 2.27 to 2.56 Å away), and one F atom has moved 1.6 Å off its site.", "HSE06 often makes so wide a gap too narrow, by a few tenths of an eV or, in the widest, by over 2 eV, so levels may lie further from one edge or both than is given, and one just inside the true gap may be missed."]}, "run_times": {"this_property": ["Our DFT code, r²SCAN single point (14 atoms, 60 k-points): 7 s on 4 vCPUs (AMD EPYC).", "Our DFT code, HSE06 single point with band energies (14 atoms, 32 k-points, bands at 2 k-points): 44 s on 16 vCPUs (AMD EPYC).", "Our DFT code, r²SCAN single point with band energies (14 atoms, 100 k-points, bands at 4 k-points): 11 s on 4 vCPUs (AMD EPYC).", "Our DFT code, r²SCAN DFPT Γ-point phonons, permittivity and Born charges with their ground state (14 atoms, 60 k-points, further k-points of its own for the field's response): 19 s on 16 vCPUs (AMD EPYC).", "pydefect, finite-size charge corrections, 13 runs: 2 to 3 s each on 4 vCPUs (AMD EPYC), summing to 32 s.", "Its runs, timed or not, include those on the perfect crystal, and the semilocal search for the defect's structures."]}}